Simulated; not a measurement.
{"material": "amorphous Hf₀.₈P₀.₂O₂.₁ on monolayer WSe₂", "family": "amorphous insulators on monolayer channels", "design": {"channel": "WSe2", "host": "Hf", "guest": "P", "share": 0.2, "nitrogen": 0}, "what": "one periodic stack of amorphous Hf₀.₈P₀.₂O₂.₁ and monolayer WSe₂, with two interfaces", "formula": "Hf32W12H8O88P8Se24", "method": "A stack is periodic, with one perfect trigonal prismatic sheet of 12 formula units between the two faces of a film of the insulator. The film was melted and quenched alone by the learned potential PET-MAD, with every mass set to 25 u, and four hydrogens on each face, which extra anions balance (two H₂O in an oxide). Restraints kept it within 21 Å, the anions apart, and each hydrogen on an anion near its face. That potential, with D3's dispersion, laid the sheet on the film and set the stack's height. Then r²SCAN+rVV10 relaxed its atoms for up to about eight steps at Γ, and r²SCAN at one other k-point lined up the sheet and the film's middle by the potentials at their atoms. The insulator's edges are medians over 6 cells of the glass alone, which PET-MAD quenched and r²SCAN relaxed. They are from PBE0 with 1/ε∞ of exact exchange, in one snapshot of PET-MAD's zero-point and 300 K vibrations. The sheet is cut from the 2H crystal, as r²SCAN+rVV10 relaxes that. Its edges are the free sheet's in HSE06, each moved as spin–orbit coupling moves r²SCAN's. The code is our DFT code, but for the crystal, the spin–orbit shifts and the glass's ε∞, which are VASP's.", "check_against_measurements": {"summary": "This method failed its check, against 20 barriers for holes by photoemission on MoS₂ and WS₂ of one or more layers. A change of insulator was 1.31 eV off (root mean square), where 0.5 was allowed and predicting no change gives 1.28. The values were 1.0 eV off, and the worst, one each of TiO₂ and ZnO, 2.5 eV. Three changes of channel on silica were 0.95 eV off, against 0.57. Six conduction edges by internal photoemission were from 0.4 eV too low to 1.4 eV too high. These figures are from before hydrogen was tethered to the anions in the melt. The channel's gap, which the barrier for electrons subtracts, is unchecked, as are the density, the permittivity and the bonds.", "properties": {}}, "caveats": ["The barriers rest on the dipoles of the film's faces, which the potential and the assumed amount of hydrogen set, and the standard errors leave that out. The potential feels no long-range field, and nothing keeps a film unpolarised. So a stack's barriers are for the film's middle, between faces whose own can differ by 2 eV. An insulator that is grown on a sheet may meet it quite differently, and its screening of the sheet's gap isn't included.", "A stack has a gap if r²SCAN gives it over 0.3 eV at its one k-point. The others are averaged in, and the mean is unsound if they are the majority.", "By our own rule, a cell is partly crystallised if its cations' strongest Bragg peak is over half a perfect crystal's. Glassy ones have 0.15 to 0.4 of it, and some lie between.", "The hybrid's gaps of these glasses can miss those of real films by about 2 eV either way. Silica's is 9.9 eV against a measured 8.9 (Afanas'ev and Stesmans, 2000).", "The quick quench leaves defects in some films, such as molecules of water, or silicon with under four anions."], "this_stack": {"electron_barrier_ev": 2.277, "hole_barrier_ev": 2.918, "r2scan_gap_at_one_k_point_ev": 2.289}, "mean_of_all_stacks": {"electron_barrier_ev": 1.611, "hole_barrier_ev": 3.583, "percent_with_a_gap": 100.0}, "partly_crystallised": false, "strongest_bragg_peak_of_the_cations": 0.281, "closest_pair_across_without_hydrogen": {"atoms": "Se–O", "angstrom": 3.02}, "hydrogens_on_no_anion": 0, "oxygens_with_two_or_more_hydrogens": 1, "quench_ps": 13.8, "structure_from_learned_potential": {"lattice_angstrom": [[11.424, 0.0, 0.0], [-5.712, 9.894, 0.0], [0.0, 0.0, 26.499]], "sites_fractional": [["W", 0.1713, 0.6648, 0.0629], ["Se", 0.836, 0.3304, 0.0001], ["Se", 0.8363, 0.3306, 0.1253], ["W", 0.337, 0.998, 0.0623], ["Se", 0.0044, 0.6643, 0.0013], ["Se", 0.0021, 0.6636, 0.1247], ["W", 0.1694, 0.1638, 0.0624], ["Se", 0.8366, 0.8304, 0.9994], ["Se", 0.8357, 0.8309, 0.1251], ["W", 0.3371, 0.4974, 0.0622], ["Se", 0.0031, 0.1641, 0.9995], ["Se", 0.0026, 0.1633, 0.1251], ["W", 0.5041, 0.8308, 0.0616], ["Se", 0.1698, 0.4977, 0.0003], ["Se", 0.17, 0.4974, 0.1253], ["W", 0.5028, 0.3306, 0.0625], ["Se", 0.1694, 0.9969, 0.9997], ["Se", 0.1698, 0.9972, 0.1253], ["W", 0.6693, 0.6641, 0.0622], ["Se", 0.3365, 0.3303, 0.9995], ["Se", 0.3358, 0.3306, 0.1251], ["W", 0.8362, 0.9973, 0.0621], ["Se", 0.5033, 0.6637, 0.9989], ["Se", 0.503, 0.6645, 0.1248], ["W", 0.6694, 0.1636, 0.0625], ["Se", 0.3365, 0.8308, 0.9993], ["Se", 0.339, 0.8321, 0.1244], ["W", 0.8349, 0.4964, 0.0626], ["Se", 0.5033, 0.1641, 0.9997], ["Se", 0.503, 0.1641, 0.1254], ["W", 0.0027, 0.8315, 0.0628], ["Se", 0.6697, 0.4971, 0.9996], ["Se", 0.6694, 0.4979, 0.1253], ["W", 0.0026, 0.3298, 0.0627], ["Se", 0.6703, 0.998, 0.9989], ["Se", 0.6698, 0.997, 0.1249], ["Hf", 0.0966, 0.6396, 0.5446], ["O", 0.4752, 0.1649, 0.7137], ["O", 0.8508, 0.2354, 0.4641], ["P", 0.3283, 0.8708, 0.4707], ["O", 0.6624, 0.3594, 0.2922], ["O", 0.3855, 0.2983, 0.262], ["O", 0.2831, 0.274, 0.5311], ["O", 0.9128, 0.778, 0.2644], ["Hf", 0.2197, 0.9576, 0.7775], ["Hf", 0.8579, 0.2698, 0.6745], ["O", 0.0754, 0.4657, 0.5198], ["Hf", 0.9841, 0.3582, 0.8136], ["O", 0.6751, 0.5479, 0.6135], ["O", 0.0097, 0.1188, 0.7404], ["O", 0.6647, 0.5531, 0.4891], ["Hf", 0.5158, 0.9688, 0.6965], ["O", 0.1558, 0.375, 0.7965], ["P", 0.6887, 0.6735, 0.6403], ["O", 0.033, 0.768, 0.5163], ["O", 0.6328, 0.3245, 0.778], ["O", 0.4248, 0.1731, 0.5495], ["Hf", 0.8397, 0.3602, 0.322], ["Hf", 0.2105, 0.2661, 0.7546], ["Hf", 0.6728, 0.7134, 0.762], ["O", 0.8423, 0.7732, 0.6473], ["O", 0.8552, 0.8494, 0.5441], ["O", 0.8739, 0.505, 0.5287], ["P", 0.4842, 0.2345, 0.7663], ["O", 0.0184, 0.4051, 0.3628], ["P", 0.9077, 0.1448, 0.4449], ["Hf", 0.9536, 0.7209, 0.8252], ["Hf", 0.4338, 0.7297, 0.597], ["Hf", 0.8163, 0.7345, 0.3309], ["O", 0.906, 0.6228, 0.8917], ["O", 0.795, 0.8931, 0.3297], ["O", 0.9407, 0.5221, 0.807], ["O", 0.1472, 0.1019, 0.8142], ["O", 0.9876, 0.6619, 0.606], ["O", 0.9941, 0.7544, 0.3558], ["Hf", 0.2203, 0.1691, 0.3057], ["O", 0.9304, 0.394, 0.6096], ["O", 0.8888, 0.3294, 0.7463], ["Hf", 0.3726, 0.6475, 0.4561], ["O", 0.7566, 0.3787, 0.6762], ["O", 0.4114, 0.3179, 0.7645], ["O", 0.5441, 0.444, 0.4084], ["O", 0.9732, 0.6176, 0.707], ["O", 0.2491, 0.4659, 0.6101], ["O", 0.5251, 0.893, 0.5618], ["O", 0.4534, 0.7944, 0.6681], ["O", 0.8276, 0.1985, 0.291], ["O", 0.2931, 0.1953, 0.6184], ["O", 0.7576, 0.1106, 0.5643], ["Hf", 0.876, 0.3078, 0.5395], ["Hf", 0.9016, 0.0081, 0.8044], ["Hf", 0.6559, 0.1323, 0.4149], ["Hf", 0.084, 0.6156, 0.3726], ["O", 0.3643, 0.1755, 0.3536], ["O", 0.9025, 0.1679, 0.8345], ["O", 0.1706, 0.5523, 0.6824], ["O", 0.0577, 0.2271, 0.4373], ["O", 0.9753, 0.0175, 0.6214], ["O", 0.8236, 0.0956, 0.394], ["Hf", 0.8966, 0.0852, 0.3181], ["O", 0.2718, 0.4395, 0.4571], ["O", 0.9744, 0.5578, 0.3046], ["O", 0.0263, 0.8597, 0.7529], ["O", 0.4686, 0.8257, 0.8589], ["O", 0.2025, 0.9846, 0.2966], ["Hf", 0.5434, 0.0797, 0.5542], ["Hf", 0.508, 0.3915, 0.3348], ["Hf", 0.2092, 0.399, 0.5333], ["O", 0.9645, 0.5788, 0.4309], ["O", 0.1533, 0.8233, 0.8292], ["O", 0.362, 0.6066, 0.5306], ["Hf", 0.8188, 0.4757, 0.7477], ["Hf", 0.0791, 0.7764, 0.2821], ["Hf", 0.137, 0.7153, 0.6688], ["O", 0.4481, 0.8587, 0.4485], ["O", 0.9059, 0.8612, 0.8429], ["O", 0.2244, 0.7155, 0.4788], ["O", 0.7715, 0.6152, 0.7802], ["O", 0.1626, 0.7553, 0.2205], ["O", 0.6129, 0.7256, 0.6093], ["Hf", 0.1802, 0.3835, 0.3877], ["O", 0.0263, 0.0715, 0.2636], ["O", 0.0044, 0.4495, 0.8889], ["O", 0.2495, 0.5918, 0.3932], ["O", 0.8673, 0.0246, 0.4787], ["O", 0.3238, 0.3814, 0.3413], ["O", 0.0495, 0.3004, 0.665], ["O", 0.1246, 0.8993, 0.6487], ["O", 0.4058, 0.1159, 0.8027], ["O", 0.454, 0.0324, 0.6304], ["O", 0.2783, 0.4073, 0.6986], ["Hf", 0.7905, 0.4626, 0.6065], ["O", 0.0827, 0.1939, 0.3455], ["O", 0.5175, 0.0341, 0.3624], ["O", 0.6904, 0.288, 0.5702], ["O", 0.5472, 0.6563, 0.437], ["O", 0.6928, 0.8803, 0.8154], ["O", 0.0166, 0.233, 0.5474], ["P", 0.6228, 0.5775, 0.4371], ["Hf", 0.9913, 0.9603, 0.6955], ["O", 0.5859, 0.1288, 0.4801], ["O", 0.2068, 0.0944, 0.7174], ["P", 0.5347, 0.8318, 0.811], ["O", 0.3485, 0.9388, 0.5203], ["O", 0.7283, 0.3074, 0.3826], ["Hf", 0.3295, 0.9795, 0.3576], ["O", 0.6371, 0.5755, 0.3157], ["O", 0.7658, 0.6693, 0.4123], ["Hf", 0.8734, 0.6364, 0.4762], ["O", 0.4941, 0.6916, 0.7843], ["O", 0.2297, 0.7838, 0.3337], ["O", 0.165, 0.0262, 0.5515], ["O", 0.8138, 0.8879, 0.7356], ["O", 0.2724, 0.9261, 0.4297], ["O", 0.527, 0.9252, 0.7696], ["O", 0.2351, 0.7131, 0.5994], ["O", 0.6243, 0.6311, 0.6933], ["P", 0.1861, 0.4334, 0.6639], ["Hf", 0.8807, 0.0342, 0.5589], ["P", 0.2921, 0.1648, 0.5608], ["O", 0.7097, 0.0857, 0.6792], ["Hf", 0.0021, 0.8545, 0.5827], ["O", 0.2836, 0.8898, 0.7141], ["Hf", 0.3146, 0.0655, 0.6622], ["H", 0.4199, 0.2613, 0.2372], ["H", 0.6826, 0.4189, 0.2636], ["H", 0.9941, 0.9798, 0.2512], ["H", 0.2283, 0.7296, 0.2127], ["H", 0.1814, 0.1222, 0.8482], ["H", 0.9721, 0.5164, 0.8926], ["H", 0.0553, 0.4523, 0.9185], ["H", 0.8902, 0.6632, 0.9207]]}, "structure_after_r2scan": {"lattice_angstrom": [[11.424, 0.0, 0.0], [-5.712, 9.894, 0.0], [0.0, 0.0, 26.499]], "sites_fractional": [["W", 0.1586, 0.6944, 0.0689], ["Se", 0.8242, 0.3598, 0.006], ["Se", 0.8245, 0.3599, 0.1321], ["W", 0.3247, 0.0262, 0.0687], ["Se", 0.9917, 0.694, 0.0064], ["Se", 0.9909, 0.6931, 0.1319], ["W", 0.1579, 0.1933, 0.0689], ["Se", 0.8246, 0.8599, 0.0057], ["Se", 0.8241, 0.8601, 0.132], ["W", 0.3254, 0.5266, 0.0685], ["Se", 0.9914, 0.1933, 0.0058], ["Se", 0.991, 0.193, 0.1319], ["W", 0.4916, 0.8602, 0.0681], ["Se", 0.158, 0.5269, 0.006], ["Se", 0.1586, 0.5269, 0.1315], ["W", 0.4913, 0.3599, 0.0688], ["Se", 0.1577, 0.0263, 0.0059], ["Se", 0.1581, 0.0264, 0.1321], ["W", 0.6579, 0.6933, 0.0688], ["Se", 0.3246, 0.3594, 0.0056], ["Se", 0.3246, 0.3603, 0.1317], ["W", 0.8244, 0.0266, 0.0687], ["Se", 0.4919, 0.6932, 0.0052], ["Se", 0.4912, 0.6936, 0.1315], ["W", 0.658, 0.1928, 0.0689], ["Se", 0.3248, 0.8602, 0.0052], ["Se", 0.3261, 0.8607, 0.1314], ["W", 0.8244, 0.5266, 0.069], ["Se", 0.4914, 0.193, 0.0059], ["Se", 0.4911, 0.1931, 0.1319], ["W", 0.9908, 0.8599, 0.0691], ["Se", 0.658, 0.5266, 0.0058], ["Se", 0.6578, 0.5268, 0.132], ["W", 0.991, 0.3596, 0.0689], ["Se", 0.6583, 0.027, 0.0053], ["Se", 0.6576, 0.0258, 0.1318], ["Hf", 0.1053, 0.6409, 0.5398], ["O", 0.4758, 0.1444, 0.7139], ["O", 0.8543, 0.2316, 0.463], ["P", 0.3362, 0.8688, 0.4684], ["O", 0.664, 0.3507, 0.2913], ["O", 0.388, 0.2932, 0.2592], ["O", 0.2889, 0.2717, 0.53], ["O", 0.9165, 0.7693, 0.2629], ["Hf", 0.2214, 0.945, 0.7744], ["Hf", 0.8589, 0.2515, 0.6718], ["O", 0.0789, 0.4636, 0.5173], ["Hf", 0.0011, 0.3585, 0.8097], ["O", 0.6828, 0.5403, 0.6222], ["O", 0.0209, 0.1193, 0.7378], ["O", 0.6624, 0.5445, 0.4867], ["Hf", 0.5151, 0.9563, 0.6954], ["O", 0.1727, 0.3728, 0.7947], ["P", 0.6933, 0.6693, 0.6452], ["O", 0.0332, 0.7643, 0.5122], ["O", 0.6372, 0.3048, 0.7774], ["O", 0.4253, 0.1621, 0.5454], ["Hf", 0.8417, 0.3525, 0.3215], ["Hf", 0.2223, 0.2622, 0.7521], ["Hf", 0.7029, 0.7227, 0.7705], ["O", 0.8481, 0.7738, 0.6466], ["O", 0.8553, 0.8463, 0.5437], ["O", 0.8781, 0.5011, 0.5281], ["P", 0.488, 0.2182, 0.7658], ["O", 0.0199, 0.3951, 0.3627], ["P", 0.9102, 0.1402, 0.4442], ["Hf", 0.9554, 0.701, 0.82], ["Hf", 0.4403, 0.7236, 0.5945], ["Hf", 0.8187, 0.7284, 0.3286], ["O", 0.9063, 0.6071, 0.887], ["O", 0.799, 0.888, 0.3276], ["O", 0.9598, 0.5225, 0.7991], ["O", 0.1399, 0.0835, 0.813], ["O", 0.9936, 0.6599, 0.6014], ["O", 0.9959, 0.7496, 0.3548], ["Hf", 0.2241, 0.1631, 0.303], ["O", 0.9352, 0.3881, 0.6088], ["O", 0.8981, 0.3174, 0.7432], ["Hf", 0.3755, 0.6419, 0.4523], ["O", 0.7501, 0.3506, 0.6747], ["O", 0.419, 0.305, 0.7623], ["O", 0.5457, 0.4358, 0.4054], ["O", 0.9597, 0.5929, 0.6957], ["O", 0.2536, 0.4597, 0.6072], ["O", 0.5384, 0.89, 0.5615], ["O", 0.4482, 0.7835, 0.6652], ["O", 0.8332, 0.1937, 0.2898], ["O", 0.2992, 0.1873, 0.6161], ["O", 0.764, 0.113, 0.5672], ["Hf", 0.8794, 0.3081, 0.5382], ["Hf", 0.9121, 0.0123, 0.8008], ["Hf", 0.6588, 0.123, 0.4142], ["Hf", 0.0866, 0.6074, 0.373], ["O", 0.3689, 0.1718, 0.3512], ["O", 0.9202, 0.1724, 0.8326], ["O", 0.1724, 0.5427, 0.68], ["O", 0.0604, 0.2203, 0.4368], ["O", 0.9818, 0.0171, 0.6197], ["O", 0.8275, 0.0899, 0.393], ["Hf", 0.9014, 0.0797, 0.3168], ["O", 0.2747, 0.4343, 0.455], ["O", 0.9767, 0.5504, 0.3062], ["O", 0.0308, 0.8442, 0.7475], ["O", 0.4805, 0.8308, 0.8599], ["O", 0.2081, 0.9789, 0.2948], ["Hf", 0.5492, 0.075, 0.5544], ["Hf", 0.5097, 0.3861, 0.3313], ["Hf", 0.2112, 0.3937, 0.5307], ["O", 0.9619, 0.5677, 0.43], ["O", 0.1523, 0.8185, 0.8287], ["O", 0.3615, 0.6056, 0.527], ["Hf", 0.8194, 0.4562, 0.7431], ["Hf", 0.0833, 0.7709, 0.2827], ["Hf", 0.136, 0.704, 0.6644], ["O", 0.4557, 0.8553, 0.4467], ["O", 0.8681, 0.8199, 0.8266], ["O", 0.2247, 0.7129, 0.4708], ["O", 0.7768, 0.5933, 0.7749], ["O", 0.1682, 0.7294, 0.2263], ["O", 0.6105, 0.7088, 0.6114], ["Hf", 0.1821, 0.3745, 0.3857], ["O", 0.0306, 0.0675, 0.2617], ["O", 0.9991, 0.4373, 0.8851], ["O", 0.2542, 0.5826, 0.3894], ["O", 0.8659, 0.0201, 0.4785], ["O", 0.3249, 0.3751, 0.338], ["O", 0.0532, 0.2911, 0.6606], ["O", 0.1277, 0.8931, 0.6452], ["O", 0.4048, 0.1028, 0.8029], ["O", 0.4585, 0.0262, 0.6286], ["O", 0.2804, 0.3972, 0.6953], ["Hf", 0.7993, 0.4583, 0.6091], ["O", 0.0867, 0.1832, 0.3453], ["O", 0.5227, 0.0279, 0.3604], ["O", 0.6944, 0.2879, 0.5693], ["O", 0.5486, 0.6483, 0.4334], ["O", 0.7059, 0.9094, 0.8129], ["O", 0.02, 0.23, 0.5447], ["P", 0.6236, 0.5688, 0.4342], ["Hf", 0.9956, 0.9542, 0.6926], ["O", 0.5913, 0.1193, 0.4802], ["O", 0.2123, 0.0855, 0.7161], ["P", 0.5457, 0.8347, 0.8119], ["O", 0.3501, 0.9204, 0.521], ["O", 0.7308, 0.2986, 0.3823], ["Hf", 0.3362, 0.9778, 0.3561], ["O", 0.6395, 0.5696, 0.313], ["O", 0.7669, 0.6603, 0.4099], ["Hf", 0.8719, 0.6268, 0.475], ["O", 0.5206, 0.6928, 0.7916], ["O", 0.231, 0.7795, 0.337], ["O", 0.1657, 0.0226, 0.5484], ["O", 0.8245, 0.8928, 0.734], ["O", 0.2908, 0.9392, 0.4299], ["O", 0.5139, 0.9049, 0.7676], ["O", 0.2371, 0.7055, 0.5967], ["O", 0.6401, 0.6428, 0.6993], ["P", 0.1886, 0.4249, 0.6606], ["Hf", 0.8832, 0.0324, 0.5586], ["P", 0.2956, 0.1589, 0.5582], ["O", 0.7108, 0.0677, 0.6796], ["Hf", 0.0038, 0.8497, 0.5798], ["O", 0.2812, 0.8759, 0.7106], ["Hf", 0.317, 0.0563, 0.6599], ["H", 0.423, 0.2636, 0.2319], ["H", 0.6817, 0.4028, 0.2606], ["H", 0.9975, 0.9782, 0.2469], ["H", 0.2122, 0.6774, 0.2218], ["H", 0.1776, 0.1047, 0.8466], ["H", 0.9641, 0.5022, 0.8892], ["H", 0.0313, 0.4247, 0.9173], ["H", 0.8764, 0.6326, 0.9167]]}, "definitions": "The barrier for holes is the channel's valence edge less the insulator's, and that for electrons is the insulator's conduction edge less the channel's. By our own rule, the glass's valence edge passes over one filled level for every 20 anions, which in oxides usually puts it 0.2 to 0.7 eV under the highest, and with nitrogen can put it further. Its conduction edge passes over up to as many empty levels that are spread over fewer than ten atoms.", "run_times": ["r²SCAN and HSE06 on the channel in our DFT code, 2 runs (3 to 12 atoms): 24 to 45 s each on 16 vCPUs (AMD EPYC, Intel Xeon).", "melt, quench and vibrations of the glass with PET-MAD, 6 runs (93 atoms): 1,009 to 1,897 s each on 4 vCPUs (AMD EPYC, Intel Xeon).", "r²SCAN relaxation of the glass in our DFT code, 6 runs (93 atoms): 113 to 845 s each on 16 vCPUs (AMD EPYC).", "levels of the glass in our DFT code, once with HSE06 and twice with dielectric-dependent PBE0, 6 runs (93 atoms): 370 to 1,429 s each on 16 vCPUs (AMD EPYC, Intel Xeon).", "melt and quench of the film with PET-MAD, 16 runs (136 atoms): 2,160 to 2,617 s each on 4 vCPUs (AMD EPYC).", "relaxation of the sheet on the film with PET-MAD and D3, 16 runs (172 atoms): 290 to 881 s each on 4 vCPUs (AMD EPYC, Intel Xeon).", "r²SCAN+rVV10 relaxation of the stack in our DFT code, 16 runs (172 atoms): 101 to 336 s each on 16 vCPUs (AMD EPYC, Intel Xeon)."]}